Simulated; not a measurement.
{"formula": "LaTmO3", "space_group": "Pnma", "property": "relaxed structure and formation energy", "method": {"name": "r²SCAN", "program": "our DFT code", "known_error": "On compounds of trivalent lanthanides with 4f in the core in our tests, it missed measured volumes by 1.5% and five formation enthalpies by 0.1 eV per atom on average. Its competing phases and elements may have used one too. Put on one zero, their energies agreed within 0.13 meV per atom in nine of ten, but about one magnetic run in fifty ended in another state."}, "notes": ["A learned potential took the relaxation's first steps, and DFT finished it. No distortion of lower symmetry was looked for, except any that an order of spins or orbitals brings, so the crystal may be unstable against one.", "The hull is built from a list of measured and predicted phases of these elements, in the same method. Most of those were relaxed by a learned potential and then loosely by DFT, which in a few left the potential's cell as it was.", "A label such as O1 counts that element's sites, in the structure's order.", "Tm is calculated as trivalent, with its 4f electrons held in the core, so their moment and levels are left out. Its PAW file is pslibrary's, regenerated with an added f projector that was set by agreement with VASP.", "Holding 4f in the core leaves false steps in formation energy from one lanthanide to the next. In our tests against measurement, and relative to La₂O₃, the sesquioxides in plain r²SCAN are bound too weakly by 0.4 eV for each Pr, 0.25 for Nd and 0.1 for Sm, and too strongly by up to 0.1 for Tb to Er and 0.2 for Tm. Gd's and Lu's, with 4f in the valence, are 0.15 and 0.2 too weak on that scale. The steps are smaller in alloys. The energy above the hull mostly cancels these steps. A frozen 4f shell overstates the lanthanides' contraction. In our r²SCAN tests against measured cells, insulators' volumes were typically 2% too large with Pr or Nd and 1 to 2% too small with Dy to Tm, against 0.5% too large with Y, La or Lu. Tm's empty 4f level may really lie below the conduction band, and narrow the gap.", "The gap in r²SCAN is usually too narrow, unless a real 4f level lies inside it."], "values": {"formation_energy_eV_per_atom": -3.853, "energy_above_hull_meV_per_atom": 0, "band_gap_eV": 5.03, "gap_is_direct": false, "least_direct_gap_eV": 5.07, "density_g_per_cm3": 8.03, "volume_Å3_per_atom": 14.72, "magnetic_order_without_4f_moments": "none", "dimensions_of_bonding": 3, "is_polar": false, "nearest_neighbours_Å": {"Tm–O": 2.2, "La–O": 2.37}, "neighbours": {"La": "8 O at 2.37 to 3.04 Å [1 more O at 3.59 Å]", "Tm": "6 O (2 at 2.20, 2 at 2.22 and 2 at 2.24 Å) [TmO₆ octahedron]", "O1": "2 Tm at 2.24 Å and 2 La at 2.37 and 2.53 Å", "O2": "2 Tm at 2.20 and 2.22 Å and 3 La (1 at 2.39, 1 at 2.77 and 1 at 3.04 Å)"}, "shortest_distances_of_other_pairs_Å": {"La–Tm": 3.43}, "lowest_mixture_of_other_formulas": [{"formula": "La2O3", "space_group": "P-3m1", "share_of_atoms": 0.5, "formation_energy_eV_per_atom": -3.683, "structure_is_from": "the Materials Project"}, {"formula": "Tm2O3", "space_group": "Ia-3", "share_of_atoms": 0.5, "formation_energy_eV_per_atom": -4.015, "structure_is_from": "the Materials Project"}], "energy_above_that_mixture_meV_per_atom": -4}, "structure": {"cell": {"a": 6.017, "b": 8.394, "c": 5.828}, "sites": [["La", "4c", 0.0487, 0.25, 0.4854], ["Tm", "4a", 0, 0, 0], ["O", "4c", 0.4485, 0.25, 0.6212], ["O", "8d", 0.196, 0.5645, 0.6944]], "relaxed_in": "r²SCAN", "before_relaxation": {"source": "a calculated one from the Materials Project", "space_group": "Pnma", "cell": {"a": 6.051, "b": 8.468, "c": 5.857}, "sites": [["La", "4c", 0.0479, 0.25, 0.4851], ["Tm", "4a", 0, 0, 0], ["O", "4c", 0.4455, 0.25, 0.6244], ["O", "8d", 0.1952, 0.5663, 0.6935]]}}, "notes_on_the_results": {"notes": ["Through its 8 O, La shares faces with 2 Tm, edges with 4 La and 4 Tm, and corners with 6 La and 2 Tm. Through its 6 O, Tm shares faces with 2 La, edges with 4 La, and corners with 2 La and 6 Tm (Tm–O–Tm 140 to 143°).", "The formation energy is relative to double hcp La, hcp Tm (taken without spin, though weak 5d moments would lower that metal by about 25 meV per atom in r²SCAN with 4f frozen) and O₂ molecules.", "Learned potentials relaxed some other structures of this formula and put them higher, and DFT didn't calculate them, so one may still be lower. The nearest is in space group C2, and is estimated to lie about 45 meV per atom higher.", "The relaxed crystal is itself among the listed phases, one from the Materials Project, and the Materials Project or the COD lists a sample in its space group.", "No moments survive from a start with parallel spins.", "The band gap is indirect, from a point near k = (0.13, 0.04, 0.3) to Γ. The least direct gap lies at Γ. Here k is in the reciprocal axes of the conventional cell."]}, "run_times": {"relaxation_and_ground_state": ["The learned potential PET-OMat, first guess at the structure, which DFT may not use (20 atoms): 6 s on 4 vCPUs (Intel Xeon).", "Our DFT code, r²SCAN single point, 2 runs (20 atoms): 17 s (36 k-points, spin-polarised) and 24 s (144 k-points) on 4 vCPUs (AMD EPYC).", "Our DFT code, r²SCAN relaxation (20 atoms, 36 k-points, 7 steps): 12 s on 16 vCPUs (AMD EPYC).", "Our DFT code, r²SCAN single point with band energies (20 atoms, 36 k-points, bands at 73 k-points): 8 s on 16 vCPUs (AMD EPYC).", "Our DFT code, r²SCAN single point with band energies, 2 runs (20 atoms, 36 k-points): 11 s (bands at 15 k-points) and 16 s (bands at 29 k-points) on 4 vCPUs (AMD EPYC).", "Together these used 10 vCPU-minutes."]}}